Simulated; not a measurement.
{"formula": "Ra2CoF6", "space_group": "I4/mmm", "property": "altermagnetism and spin splitting", "method": {"name": "r²SCAN+U (U = 2.3 eV on Co)", "program": "dft", "known_error": "Its classing of a given order agreed with a second analysis for all 137 antiferromagnets in our tests, so it is as sure as the calculated order and structure."}, "notes": ["In the calculated order, spins are opposed in all of the Co–Co pairs at 4.19 Å and in none at 5.92 Å. The real crystal's pattern can be another.", "The values leave out spin–orbit coupling.", "The remaining notes are on the crystal's structure and ground state.", "Nearly all the compounds of Ra from which the hull is built are copies of like elements' compounds, so a missing competing phase is likelier than usual.", "In our tests on five chlorides and bromides, the gap in r²SCAN with a U was up to 1.5 eV too narrow. We have tested no fluoride, whose gap may be several eV too narrow.", "r²SCAN+U can choose the wrong magnetic order, or give one to a crystal that really has none."], "structure": {"cell": {"a": 4.186, "c": 16.465}, "sites": [["Ra", "4e", 0, 0, 0.3516], ["Co", "2a", 0, 0, 0], ["F", "4c", 0, 0.5, 0], ["F", "4d", 0, 0.5, 0.25], ["F", "4e", 0, 0, 0.119]], "relaxed_in": "r²SCAN+U (U = 2.3 eV on Co)", "starting_structure": "a calculated one, made by putting other elements into a structure from the Materials Project or the Crystallography Open Database, with its cell estimated from like compounds, by learned potentials and a fit to DFT's volumes"}, "values": {"is_altermagnet": false, "largest_spin_moment_within_a_sphere_μB": 2.59}, "ground_state": {"method": "r²SCAN+U", "program": "dft", "energy_above_hull_meV_per_atom": 0, "magnetic_order": "antiferromagnetic"}, "notes_on_the_results": {"notes": ["It isn't an altermagnet, since a translation takes one spin's atoms to the other's, which makes the two spins' bands the same at every k-point. None of the orders that were searched is one."]}}